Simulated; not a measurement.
{"formula": "ZnCr2PaO8", "space_group": "F222", "property": "refractive index and optical absorption", "method": {"name": "r²SCAN+U by independent particles, moved to HSE06's gap, without excitons, local fields, phonons or spin–orbit coupling", "program": "dft", "known_error": "We have no test on magnets, and in our tests on 54 other crystals with direct gaps over 1.2 eV, it missed the refractive index measured below the gap by 3% on average."}, "notes": ["HSE06 can hold up moments and open a false gap in a compound that is really a metal, as many with one d electron or a mixed valence are.", "The onsets share the error of HSE06's gap. In our tests on 44 magnetic insulators of 3d metals, HSE06 missed the measured gap, mostly an edge of absorption, by 0.7 eV on average, and was usually too wide.", "Coordinates of k are in the reciprocal axes of the conventional cell.", "The remaining notes are on the crystal's structure and ground state.", "Few compounds of Pa have been made, so a missing competing phase is likelier than usual.", "r²SCAN+U can choose the wrong magnetic order, or give one to a crystal that really has none.", "With a U, an order of the d orbitals can distort a crystal far more than it really does."], "caution": "Some of these results are doubtful; see the notes after them.", "values": {"refractive_index_at_long_wavelengths": 2.32, "electronic_permittivity": 5.4, "refractive_index_at_589_nm": 2.83, "refractive_index_at_589_nm_by_polarisation": {"along a": 3.49, "along b": 2.44, "along c": 2.43}, "birefringence_at_long_wavelengths": 0.3, "birefringence_at_589_nm": 1.057, "abbe_number": null, "onset_of_direct_absorption_at_1_per_μm_eV": 2.2, "onset_above_band_gap_eV": 0.06, "onset_of_direct_absorption_at_10_per_μm_eV": 2.2, "direct_absorption_at_589_nm_per_μm": 0, "efficiency_of_an_ideal_solar_cell_0.5_μm_thick_by_direct_absorption_percent": 17.9}, "structure": {"cell": {"a": 6.387, "b": 9.67, "c": 9.682}, "sites": [["Zn", "4a", 0, 0, 0], ["Cr", "4b", 0, 0, 0.5], ["Cr", "4d", 0.25, 0.25, 0.75], ["Pa", "4c", 0.25, 0.25, 0.25], ["O", "16k", 0.077, 0.1512, 0.8413], ["O", "16k", 0.1771, 0.0986, 0.4046]], "relaxed_in": "r²SCAN+U (U = 1 eV on Cr)", "starting_structure": "a calculated one from the Alexandria database"}, "ground_state": {"method": "r²SCAN+U", "program": "dft", "energy_above_hull_meV_per_atom": 181, "magnetic_order": "ferromagnetic"}, "notes_on_the_results": {"notes": ["Every transition is moved up by 1.52 eV, which makes the least direct gap 2.20 eV, as in HSE06. The band gap in HSE06 is 2.14 eV, and without phonons nothing is absorbed between the two.", "The transition across r²SCAN+U's least direct gap, at a point near k = (0.52, 0.07, 0.52), is forbidden or nearly so: its Kane energy 2|p|²/m is under 0.01 eV. No transition at that point up to 3.0 eV higher has a mean Kane energy of 1 eV. But absorption is strong just above that gap, so the transition across the least direct gap doesn't describe the edge.", "Up to 9 eV, the mean ε₂, smoothed by 0.1 eV, has peaks of 3.6 at 2.3 eV, 1.5 at 3.3 eV, 2.8 at 4.4 eV and 6.6 at 7.3 eV.", "The mean index doesn't rise from 656 nm to 486, where it is 2.56 and 2.19, so it has no Abbe number.", "Sunlight (AM1.5G) offers 11.8 mA/cm² above the band gap of 2.14 eV, of which a film 500 nm thick on a mirror, with no reflection at its front, absorbs 10.6 by direct transitions. With only the radiative loss of a perfect absorber with that gap, a film's efficiency would be 17.9%. That is as uncertain as the absorption near the edge.", "The shift exceeds the gap that it corrects, so the strength of the absorption near the edge is uncertain. Where that absorption is strong, the index is uncertain too, even at long wavelengths. In a magnet one shift for all transitions is crude, and those within an ion's own shell, which colour many such crystals, are missing. If p, d or f levels of Pa form a band edge, spin–orbit coupling mixes them, which can brighten a weak or forbidden transition, though not one that parity forbids. r²SCAN+U misplaces the f levels of Pa, so the transitions from or to them are unreliable.", "The remaining notes are on the crystal's structure and ground state.", "The crystal's relaxation began in space group I-4m2 with 12 atoms in the primitive cell, and didn't keep that symmetry.", "In our tests on oxides of tetravalent or pentavalent Cr, so narrow a gap in r²SCAN with a U was typically a quarter of HSE06's. So it may be several times too narrow, though the only one that we could set against measurement was too wide."]}, "run_times": {"this_property": ["HSE06 single point with band energies (12 atoms, 45 k-points, bands at 7 k-points, spin-polarised): 4.7 min on 16 vCPUs (Intel Xeon).", "r²SCAN+U single point with independent-particle optics, 2 runs (12 atoms, 256 k-points, spin-polarised): 2.1 min (1 k-point for the optics, 38 empty bands) and 14 min (56 empty bands, k·p interpolation between the k-points) on 4 vCPUs.", "Together these used 2.3 vCPU-hours."]}}